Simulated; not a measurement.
{"formula": "C38H30S2", "space_group": "P-1", "property": "band gap", "method": {"name": "HSE06, without phonons or spin–orbit coupling, but for the values that name the coupling", "program": "dft", "known_error": ""}, "notes": ["Coordinates of k are in the reciprocal axes of the conventional cell."], "caution": "The crystal's structure or ground state is in some doubt; see the notes after the results.", "structure": {"cell": {"a": 6.643, "b": 7.882, "c": 12.85, "alpha": 83.31, "beta": 90.87, "gamma": 83.2}, "sites": [["C", "2i", 0.0309, 0.0262, 0.1933], ["C", "2i", 0.0552, 0.7381, 0.9473], ["C", "2i", 0.0772, 0.1233, 0.098], ["C", "2i", 0.1509, 0.9307, 0.7591], ["C", "2i", 0.18, 0.5134, 0.2158], ["C", "2i", 0.1959, 0.8861, 0.2228], ["C", "2i", 0.2117, 0.7652, 0.3194], ["C", "2i", 0.2135, 0.5868, 0.3164], ["C", "2i", 0.2371, 0.6949, 0.8979], ["C", "2i", 0.2307, 0.8279, 0.417], ["C", "2i", 0.2328, 0.4771, 0.4097], ["C", "2i", 0.2424, 0.0152, 0.4236], ["C", "2i", 0.248, 0.7129, 0.5086], ["C", "2i", 0.2483, 0.5368, 0.5068], ["C", "2i", 0.2668, 0.4139, 0.6054], ["C", "2i", 0.2841, 0.7904, 0.8052], ["C", "2i", 0.2713, 0.0447, 0.067], ["C", "2i", 0.3339, 0.8995, 0.1448], ["C", "2i", 0.4123, 0.0646, 0.9919], ["H", "2i", 0.0196, 0.6645, 0.0198], ["H", "2i", 0.0312, 0.566, 0.1808], ["H", "2i", 0.0946, 0.0925, 0.4091], ["H", "2i", 0.1904, 0.0064, 0.6879], ["H", "2i", 0.2423, 0.4813, 0.6745], ["H", "2i", 0.1561, 0.3222, 0.6042], ["H", "2i", 0.1821, 0.374, 0.23], ["H", "2i", 0.23, 0.3406, 0.4066], ["H", "2i", 0.2643, 0.7621, 0.5834], ["H", "2i", 0.2982, 0.0356, 0.501], ["H", "2i", 0.2927, 0.5425, 0.1573], ["H", "2i", 0.3429, 0.5868, 0.9322], ["H", "2i", 0.344, 0.0672, 0.3651], ["H", "2i", 0.4272, 0.7557, 0.7688], ["H", "2i", 0.4177, 0.3409, 0.6134], ["S", "2i", 0.4308, 0.2097, 0.8807]], "relaxed_in": "r²SCAN+rVV10", "starting_structure": "a measured one from the Crystallography Open Database"}, "values": {"band_gap_eV": 1.55, "gap_type": "direct", "valence_top_at": "zone-boundary point k = (0, 0.5, 0)", "conduction_bottom_at": "zone-boundary point k = (0, 0.5, 0)", "least_direct_gap_eV": 1.55, "band_gap_with_spin_orbit_eV": 1.55}, "ground_state": {"method": "r²SCAN+rVV10", "program": "dft", "energy_above_hull_meV_per_atom": 147, "band_gap_eV": 1.11, "magnetic_order": "none"}, "notes_on_the_results": {"notes": ["The valence bands are as high at the zone-boundary point k = (0, 0, 0.5), to within 0.01 eV.", "The conduction bands are as low at the zone-boundary point k = (0.5, 0.5, 0), to within 0.01 eV.", "Spin–orbit coupling doesn't change the gap in r²SCAN on this structure, and so is taken not to change HSE06's.", "The remaining notes are on the crystal's structure and ground state.", "Its volume ends 7% smaller and its cell's a ends 6% shorter than in the measured structure from which it began. The calculation leaves out thermal and zero-point expansion."]}, "run_times": {"this_property": ["HSE06 single point with band energies (70 atoms, 18 k-points, bands at 8 k-points): 56 s on 32 vCPUs (Intel Xeon).", "r²SCAN single point, 2 runs (70 atoms): 15 s (18 k-points) and 52 s (60 k-points) on 16 vCPUs (Intel Xeon).", "r²SCAN single point with band energies, 3 runs (70 atoms, 18 k-points): from 15 s (bands at 15 k-points) to 38 s (bands at 73 k-points) on 16 vCPUs (Intel Xeon), summing to 75 s.", "r²SCAN+SOC single point with band energies (70 atoms, 18 k-points, with a search for the band edges over many further k-points): 33 s on 16 vCPUs (Intel Xeon).", "Together these used 77 vCPU-minutes.", "Of these, the runs added for a study of the band edges with spin–orbit coupling (methods run: r²SCAN, r²SCAN+SOC) used 47 vCPU-minutes.", "A calculation may also rest on runs that weren't added for it."]}}